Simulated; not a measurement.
{"formula": "ZrO2", "space_group": "Pnma", "property": "band gap", "method": {"name": "HSE06, without phonons or spin–orbit coupling, but for the values that name the coupling", "program": "dft", "known_error": "In our tests on crystals other than halides to which it gave 4 to 6 eV, HSE06 missed 14 measured band gaps by 0.4 eV on average, nearly always too narrow, and 28 edges of absorption by as much, either way."}, "notes": ["HSE06's band edges were sought on its k-mesh, at points where the ground state's bands lie at or near their edges, and where its own levels pointed to a narrower gap. So a place that symmetry doesn't fix is usually taken from those bands, and is only rough.", "Coordinates of k are in the reciprocal axes of the conventional cell."], "values": {"band_gap_eV": 5.12, "gap_type": "indirect", "valence_top_at": "Γ", "conduction_bottom_at": "near k = (0.42, 0.31, 0)", "least_direct_gap_eV": 5.46, "least_direct_gap_at": "near k = (0.28, 0.23, 0)", "band_gap_with_spin_orbit_eV": 5.1}, "measured": ["Measured on ZrO2 (phase not stated): band gap 5.7 eV (approximate).", "Measured on ZrO2 (P21/c): band gap 5.5 eV.", "Measured on ZrO2 (phase not stated): band gap 5.8 eV.", "Measured on ZrO2 (monoclinic, P21/c): smallest direct gap 5.3 eV (electron energy loss spectroscopy)."], "structure": {"cell": {"a": 10.404, "b": 3.487, "c": 3.771}, "sites": [["Zr", "4c", 0.1198, 0.25, 0.2513], ["O", "4c", 0.0275, 0.25, 0.7412], ["O", "4c", 0.2841, 0.25, 0.6131]], "relaxed_in": "r²SCAN", "starting_structure": "a calculated one from the Materials Project"}, "ground_state": {"method": "r²SCAN", "program": "dft", "energy_above_hull_meV_per_atom": 29, "band_gap_eV": 4.03, "magnetic_order": "none"}, "notes_on_the_results": {"notes": ["The gap with spin–orbit coupling is HSE06's, less the 0.02 eV that the coupling takes from the gap in r²SCAN on this structure.", "The remaining notes are on the crystal's structure and ground state.", "The crystal lies 29 meV per atom above another structure of this formula, a measured one (COD 2300296) in space group P2_1/c."]}, "run_times": {"this_property": ["HSE06 single point with band energies (12 atoms, 36 k-points, bands at 7 k-points): 14 s on 16 vCPUs (Intel Xeon).", "r²SCAN+SOC single point with band energies (12 atoms, 72 k-points, with a search for the band edges over many further k-points): 19 s on 16 vCPUs (Intel Xeon).", "Together these used 8.8 vCPU-minutes.", "Of these, the runs added for a study of the band edges with spin–orbit coupling (methods run: r²SCAN+SOC) used 5.1 vCPU-minutes.", "A calculation may also rest on runs that weren't added for it."]}}